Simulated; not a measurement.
{"formula": "Fe2Rh4ZnGa", "space_group": "P4/mmm", "property": "Bader charges", "method": {"name": "r²SCAN, with Bader's analysis of the density", "program": "our DFT code", "known_error": "In our tests on over 100 crystals, our DFT code's and VASP's mean charges of an element differed by 0.01 e in the median, and by about 0.3 e at most, in perchlorates, where our DFT code's match a calculation with all the electrons."}, "notes": ["A Bader charge is not an oxidation state: in a salt it's usually smaller, and in an alloy it also counts how the atoms share the space.", "Our own script averages the atoms' charges, and gives any maximum of the density on a bond between two like atoms of a non-metal or metalloid to those atoms.", "Electrons between the atoms, as in an electride, count as an atom's unless the density has a maximum there.", "The remaining notes are on the crystal's structure and ground state.", "r²SCAN can give a metal moments that are too large, or that the real one lacks, and can choose the wrong order."], "values": {"mean_charges_e": {"Fe": 0.74, "Rh": -0.62, "Zn": 0.41, "Ga": 0.57}, "mean_basin_volumes_Å3": {"Fe": 10.1, "Rh": 16.2, "Zn": 10.5, "Ga": 10.9}}, "structure": {"cell": {"a": 4.222, "c": 5.973}, "sites": [["Fe", "1a", 0, 0, 0], ["Fe", "1d", 0.5, 0.5, 0.5], ["Rh", "4i", 0, 0.5, 0.2485], ["Zn", "1b", 0, 0, 0.5], ["Ga", "1c", 0.5, 0.5, 0]], "relaxed_in": "r²SCAN", "starting_structure": "a calculated one from the Open Quantum Materials Database"}, "ground_state": {"method": "r²SCAN", "program": "our DFT code", "energy_above_hull_meV_per_atom": 0, "magnetic_order": "ferromagnetic"}, "run_times": {"this_property": ["Our DFT code, r²SCAN single point with Bader charges (8 atoms, 810 k-points, spin-polarised): 62 s on 4 vCPUs (AMD EPYC)."]}}